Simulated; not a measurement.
{"formula": "LaScCu2", "space_group": "R-3m", "property": "plasma frequency and Fermi velocity", "method": {"name": "r²SCAN", "program": "The DFT code and BoltzTraP2 26.3.1", "known_error": "In our tests on 28 metals, its plasma frequencies missed the measured ones by 13% in the median and were mostly too high, most of all in the magnets Fe and FeSn, at 1.7 and 2.6 times the measured."}, "notes": ["BoltzTraP2 interpolated the bands from 1744 irreducible k-points. The sums over the Fermi surface are at 300 K, without spin–orbit coupling. The plasma frequency is Drude's, unscreened. All electrons are taken to have one mean free path λ, which isn't calculated. Correlations that make electrons heavier are left out."], "values": {"plasma_frequency_eV": 2.56, "rms_fermi_velocity_1e5_m_per_s": 3.05, "resistivity_times_mean_free_path_1e-16_ohm_m2": 24.9, "lowest_plasma_frequency_eV": 2.54, "highest_plasma_frequency_eV": 2.59, "resistivity_times_mean_free_path_along_best_axis_1e-16_ohm_m2": 22.2, "resistivity_times_mean_free_path_along_worst_axis_1e-16_ohm_m2": 26.5}, "structure": {"cell": {"a": 4.596, "c": 14.325}, "sites": [["La", "3a", 0, 0, 0], ["Sc", "3b", 0, 0, 0.5], ["Cu", "6c", 0, 0, 0.203]], "relaxed_in": "r²SCAN", "starting_structure": "a calculated one from the Alexandria database"}, "ground_state": {"method": "r²SCAN", "program": "dft", "energy_above_hull_meV_per_atom": 62, "magnetic_order": "none"}, "notes_on_the_results": {"notes": ["The plasma frequency is 2.54 eV in the ab plane and 2.59 along c, with a root mean square of 2.56.", "The resistivity times λ is 26.5 × 10⁻¹⁶ Ω m² in the ab plane and 22.2 along c, with a harmonic mean of 24.9."]}, "run_times": {"this_property": ["r²SCAN single point with band energies, 5 runs (4 atoms, 675 k-points): from 12 s (bands at 94 k-points) to 28 s (bands at 320 k-points) on 4 vCPUs, summing to 1.7 min.", "r²SCAN single point with band energies, 2 runs (4 atoms, 675 k-points): 11 s (bands at 627 k-points) and 43 s (bands at 1,744 k-points) on 16 vCPUs.", "BoltzTraP2, band interpolation and Boltzmann transport, 4 runs (4 atoms): from 3 s (3 bands, 94 irreducible k-points) to 17 s (4 bands, 1,744 irreducible k-points) on 4 vCPUs (Intel Xeon), summing to 28 s.", "Together these used 23 vCPU-minutes."]}}